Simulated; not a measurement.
{"formula": "TiNb2Ga", "space_group": "P4/mmm", "property": "orbital make-up of the electronic states", "method": {"name": "r²SCAN, with Löwdin's projections of the states", "program": "our DFT code", "known_error": "In our tests on 61 crystals, our DFT code and VASP agreed within 0.05 eV on a centre and 1 point on a share nine times in ten, but another choice of orbitals often changes a share by 10 to 60% of itself, and typically moves a centre by 0.1 eV, or by 0.3 for an early metal's d and 0.7 for a metal's p."}, "notes": ["Our DFT code projects the states on free atoms' orbitals, made orthogonal by Löwdin's method, and our own script averages over energy, so counts and shares are approximate.", "A shell's centre is the mean energy of the middle 80% of its filled states, over all its element's atoms, and its marks are the means around their 10% and 90% points. Its count includes its share of the bonds, so a formally empty shell has one too.", "Energies are from the Fermi level, and states are counted down to −17 eV. A shell may have gaps between its marks, so its centre is a mean and needn't be a level. Weight in a distant band can pull a mark far out, and the centre too.", "Densities of states are of both spins, and are converged to about 5%, except beside narrow peaks and in dips. Those at the Fermi level are averaged over about 0.1 eV, so beside a steep edge they take in its tail.", "The rest of the states lies in shells that aren't named, such as most elements' outer s, or in no orbital, as between the atoms. Most metals' empty p shells aren't projected on, so their neighbours' counts and shares take in part of that weight."], "values": {"filled_shells": {"Ti 3d": {"electrons_per_atom": 2.8, "centre_eV": -1.45, "lower_mark_eV": -3.7, "upper_mark_eV": -0.2}, "Nb 4d": {"electrons_per_atom": 4.3, "centre_eV": -1.9, "lower_mark_eV": -4.1, "upper_mark_eV": -0.5}, "Ga 4s": {"electrons_per_atom": 1.1, "centre_eV": -7.09, "lower_mark_eV": -8.0, "upper_mark_eV": -4.9}, "Ga 4p": {"electrons_per_atom": 2.5, "centre_eV": -2.6, "lower_mark_eV": -4.4, "upper_mark_eV": -0.9}}, "states_at_the_fermi_level_per_eV_per_atom": 0.99, "mean_states_per_eV_per_atom_in_ranges_from_the_fermi_level": {"−1.5 to 0 eV": 0.93, "−0.3 to 0 eV": 0.88, "0 to 0.3 eV": 0.83, "0 to 1.5 eV": 0.67}, "shares_at_the_fermi_level_percent": {"Nb 4d": 52, "Ti 3d": 34, "Ga 4p": 7, "Ga 4s": 1, "the rest": 6}, "states_at_the_fermi_level_per_eV_per_atom_of_its_element": {"Ti 3d": 1.36, "Nb 4d": 1.02, "Ga 4s": 0.028, "Ga 4p": 0.29}}, "structure": {"cell": {"a": 3.887, "c": 4.441}, "sites": [["Ti", "1a", 0, 0, 0], ["Nb", "2e", 0, 0.5, 0.5], ["Ga", "1c", 0.5, 0.5, 0]], "relaxed_in": "r²SCAN", "starting_structure": "a calculated one from the Alexandria database"}, "ground_state": {"method": "r²SCAN", "program": "our DFT code", "energy_above_hull_meV_per_atom": 70, "magnetic_order": "none"}, "notes_on_the_results": {"notes": ["Within 1.5 eV of the Fermi level the density of states, per eV and atom and averaged over about 0.1 eV, is highest (1.28) at −0.65 eV. It stays above half of that from −2.98 to +0.28 eV, which reaches beyond those 1.5 eV. Within 1.5 eV of the Fermi level it is lowest (0.49) at +0.85 eV."]}, "run_times": {"this_property": ["Our DFT code, r²SCAN single point with density of states (4 atoms, 648 k-points, 4,335-point k-mesh for the density of states): 25 s on 4 vCPUs (Intel Xeon)."]}}